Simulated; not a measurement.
{"formula": "BaCaSb4", "space_group": "Pm", "property": "optical response and colour of a metal", "method": {"name": "r²SCAN+rVV10", "program": "dft", "known_error": "In our tests on 21 metals, its reflectance near 633 nm missed the measured one by 4 percentage points in the median, but by 19 to 28 in copper, TiN and AuAl₂, and in an earlier test by 38 in VN."}, "notes": ["The spectrum is that of independent particles, without local fields or spin–orbit coupling. The free electrons' damping isn't calculated, but taken as 0.1 eV. The transitions between bands are smeared by 0.1 eV, and their lifetimes, which would smooth peaks and dips, are left out.", "A reflectance is a flat surface's at normal incidence, and the colour is that of its mirror reflection in daylight. They and ε are means over polarisations. The film is free-standing and has that mean ε, and the sunlight is AM1.5G. The sphere is far smaller than the wavelength, and a value for a range is a mean over photon energy. The dip is the lowest clear local minimum from 390 to 750 nm, and its place is only rough."], "caution": "The crystal's structure or ground state is in some doubt; see the notes after the results.", "values": {"unscreened_plasma_energy_of_free_electrons_eV": null, "polarisation_of_plasmon_and_onset": "none, as they are those of the mean ε", "lowest_plasmon_eV": null, "interband_onset_eV": null, "reflectance_percent": {"450 nm": 52, "550 nm": 49, "633 nm": 45, "650 nm": 45}, "permittivity_at_633_nm": {"ε1": 12, "ε2": 16}, "dip_in_reflectance": {"wavelength_nm": 660, "reflectance_percent": 45}, "interband_ε2": {"0.5 eV": 15, "0.75 eV": 11, "1 eV": 12, "1.25 eV": 18, "1.5 eV": 20, "2 eV": 16, "3 eV": 15, "5 eV": 6.9}, "colour_CIELAB": {"L*": 75, "a*": -3, "b*": -3, "C*": 4}, "sunlight_absorbed_by_an_opaque_piece_percent": 53, "daylight_through_a_10_nm_film_percent": 22, "width_of_hyperbolic_range_eV": 0.0, "absorption_of_a_small_sphere_in_water_um2_per_um3": {"400 to 700 nm": 11, "700 to 1350 nm": 3.2}, "mean_interband_ε2_from_800_to_2500_nm": 15}, "structure": {"cell": {"a": 4.88, "b": 4.291, "c": 9.515, "beta": 104.35}, "sites": [["Ba", "1a", 0, 0, 0], ["Ca", "1b", 0.1317, 0.5, 0.4329], ["Sb", "1a", 0.3671, 0, 0.7179], ["Sb", "1a", 0.601, 0, 0.3536], ["Sb", "1b", 0.5706, 0.5, 0.1421], ["Sb", "1b", 0.7432, 0.5, 0.6797]], "relaxed_in": "r²SCAN+rVV10", "starting_structure": "a calculated one from the Open Quantum Materials Database"}, "ground_state": {"method": "r²SCAN+rVV10", "program": "dft", "energy_above_hull_meV_per_atom": 20, "magnetic_order": "none"}, "notes_on_the_results": {"notes": ["In this method it is a semimetal, whose few free carriers depend on how the Fermi level is smeared. Their plasma energy comes out about 0.6 eV (0.9 along b, 0.4 nearly perpendicular to the bc plane and 0.3 at 5° from c), which is too rough to count as a value, and the plasmon gets none either.", "Up to 8 eV, the mean ε₂ of the transitions between bands has local peaks of 21 at 1.4 eV and 23 at 2.4 eV. It is already over 1 at 0.3 eV, the lowest energy that is looked at, so no onset is given.", "At 633 nm, by axis, ε is 10 + 24i along b, 12 + 12i perpendicular to the ab plane and 15 + 11i along a. Depending on the polarisation, the reflectance runs from 41 to 52%, a contrast of 11 points.", "The absorption of a small sphere of it in water has no strong, clear peak between 0.5 and 5 eV, but rises to 74 μm² per μm³ by 5 eV. The sphere's plasmon needs ε₁ near −3.5 and a small ε₂.", "From 2.50 eV to 4.51 eV, ε₁ is negative for one polarisation and positive for another. But to count as hyperbolic it has to be larger in size than ε₂ in both, and no such range is 0.05 eV wide. Within that stretch it comes nearest at 4.16 eV, where ε is −5.4 + 11i along b and 2.8 + 9.6i nearly perpendicular to the bc plane.", "The remaining notes are on the crystal's structure and ground state.", "The ground state's bands, in r²SCAN+rVV10, touch or overlap only slightly, and that functional can close a real gap."]}, "run_times": {"this_property": ["r²SCAN+rVV10 single point with independent-particle optics (6 atoms, 168 k-points, 103 bands, k·p interpolation between the k-points): 2.0 min on 4 vCPUs (AMD EPYC)."]}}